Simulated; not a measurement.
{"formula": "Rb2MnZr3O8", "space_group": "R3m", "property": "band gap", "method": {"name": "HSE06, without phonons or spin–orbit coupling", "program": "dft"}, "notes": ["Whether the gap is direct is judged in the zone of the magnetic cell, which is twice as large as the crystal's primitive cell and folds its bands.", "Excitations within a partly filled d shell can absorb light far below this gap.", "The remaining notes are on the crystal's structure and ground state.", "r²SCAN+U can choose the wrong magnetic order, or give one to a crystal that really has none."], "structure": {"cell": {"a": 6.483, "c": 20.417}, "sites": [["Rb", "3a", 0, 0, 0], ["Rb", "3a", 0, 0, 0.3541], ["Mn", "3a", 0, 0, 0.5206], ["Zr", "9b", 0.1664, 0.8336, 0.8338], ["O", "3a", 0, 0, 0.2193], ["O", "3a", 0, 0, 0.7831], ["O", "9b", 0.1585, 0.8415, 0.1179], ["O", "9b", 0.1781, 0.8219, 0.5541]], "relaxed_in": "r²SCAN+U (U = 1.7 eV on Mn)", "starting_structure": "a calculated one from the Alexandria database"}, "values": {"band_gap_eV": 4.14, "gap_type": "direct", "least_direct_gap_eV": 4.14, "sizes_of_the_largest_moments_within_atomic_spheres_μB": {"Mn": 4.18}}, "ground_state": {"method": "r²SCAN+U", "program": "dft", "energy_above_hull_meV_per_atom": 58, "band_gap_eV": 3.21, "magnetic_order": "antiferromagnetic"}, "notes_on_the_results": {"on_the_method": {"known_error": "We have no test on such salts of divalent manganese, and in our tests on ten ionic halides without moments, to which it gave 4 to 6 eV, HSE06 was 1.1 to 2.6 eV narrower than the measured band gap."}}, "run_times": {"this_property": ["HSE06 single point with band energies (28 atoms, 15 k-points, bands at 6 k-points, spin-polarised): 2.4 min on 16 vCPUs (Intel Xeon)."]}}